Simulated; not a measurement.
{"formula": "NaFeVSe3", "space_group": "P2_1/m", "property": "relaxed structure and formation energy", "method": {"name": "r²SCAN", "program": "dft", "known_error": "On magnetic metals in our tests, it missed measured formation enthalpies by 0.08 eV per atom and volumes by 2% on average. Its competing phases and elements may have used any of our builds. Put on one zero, their energies agreed within 0.13 meV per atom in nine of ten, but about one magnetic run in fifty ended in another state."}, "notes": ["A learned potential took the relaxation's first steps, and DFT finished it. No distortion of lower symmetry was looked for, except any that an order of spins or orbitals brings, so the crystal may be unstable against one.", "The hull is built from a list of measured and predicted phases of these elements, in the same method. Most of those were relaxed by a learned potential and then loosely by DFT, which in a few left the potential's cell as it was.", "In our tests the cohesive energies of 22 transition metals missed by 0.4 eV per atom on average, and a compound carries its elements' errors in proportion.", "The states at the Fermi level are averaged over about 0.1 eV.", "A label such as Se1 counts that element's sites, in the structure's order.", "Our list of phases has no other structure of this formula, so none was compared.", "Without a U, r²SCAN can turn an insulating sulfide or selenide with moments into a metal, as r²SCAN did GaV₄S₈ in our tests, though most such metals had no gap in HSE06 either.", "r²SCAN can give a metal moments that are too large, or that the real one lacks, and can choose the wrong order."], "caution": "Some of these results are doubtful; see the notes after them.", "values": {"formation_energy_eV_per_atom": -0.899, "energy_above_hull_meV_per_atom": 19, "cohesive_energy_eV_per_atom": 3.9, "band_gap_eV": 0.0, "states_at_fermi_level_per_eV_per_atom": 0.17, "unenhanced_sommerfeld_coefficient_mJ_per_K2_per_mol_of_atoms": 0.39, "density_g_per_cm3": 4.85, "volume_Å3_per_atom": 20.93, "magnetic_order": "ferrimagnetic", "kind_of_order_is_decided_in_this_method": false, "net_moment_μB_per_formula_unit": 1.85, "dimensions_of_bonding": 3, "is_polar": false, "nearest_neighbours_Å": {"Fe–Se": 2.37, "V–Se": 2.57, "Na–Se": 2.94}, "neighbours": {"Na": "7 Se (6 at 2.94 to 3.15 and 1 at 3.55 Å) [1 more Se at 3.78 Å]", "Fe": "4 Se (1 at 2.37, 2 at 2.45 and 1 at 2.56 Å), 2 Fe at 2.61 Å and 2 V at 3.00 Å [FeSe₄ tetrahedron, angles 97 to 117°]", "V": "6 Se (4 at 2.57, 1 at 2.59 and 1 at 2.63 Å) and 2 Fe at 3.00 Å [VSe₆ octahedron, angles 83 to 100°]", "Se1": "1 Fe at 2.37 Å, 2 V at 2.57 Å and 3 Na (2 at 3.06 and 1 at 3.55 Å)", "Se2": "3 Fe (2 at 2.45 and 1 at 2.56 Å), 1 V at 2.63 Å and 2 Na at 3.15 Å", "Se3": "3 V (2 at 2.57 and 1 at 2.59 Å) and 2 Na at 2.94 Å"}, "shortest_distances_of_other_pairs_Å": {"Na–Na": 3.66, "V–V": 3.66, "Na–Fe": 3.66, "Na–V": 3.89}, "lowest_mixture_of_other_formulas": [{"formula": "Na3Fe2Se4", "space_group": "Pnma", "share_of_atoms": 0.5, "formation_energy_eV_per_atom": -0.929, "structure_is_from": "the Materials Project"}, {"formula": "V3Se4", "space_group": "C2/m", "share_of_atoms": 0.389, "formation_energy_eV_per_atom": -1.047, "structure_is_from": "the Materials Project"}, {"formula": "FeSe", "space_group": "P4/nmm", "share_of_atoms": 0.111, "formation_energy_eV_per_atom": -0.411, "structure_is_from": "the Materials Project"}], "energy_above_that_mixture_meV_per_atom": 19}, "structure": {"cell": {"a": 7.822, "b": 3.657, "c": 9.291, "beta": 109.07}, "sites": [["Na", "2e", 0.2639, 0.25, 0.2398], ["Fe", "2e", 0.4176, 0.25, 0.9015], ["V", "2e", 0.8167, 0.25, 0.3377], ["Se", "2e", 0.4049, 0.25, 0.6433], ["Se", "2e", 0.7584, 0.25, 0.0424], ["Se", "2e", 0.9429, 0.25, 0.6326]], "relaxed_in": "r²SCAN", "before_relaxation": {"source": "a calculated one from the Alexandria database", "space_group": "P2_1/m", "cell": {"a": 7.759, "b": 3.551, "c": 9.431, "beta": 111.99}, "sites": [["Na", "2e", 0.2413, 0.25, 0.2253], ["Fe", "2e", 0.4184, 0.25, 0.896], ["V", "2e", 0.7968, 0.25, 0.3225], ["Se", "2e", 0.4134, 0.25, 0.6433], ["Se", "2e", 0.7641, 0.25, 0.047], ["Se", "2e", 0.9446, 0.25, 0.6225]]}}, "notes_on_the_results": {"notes": ["Through its 7 Se, Na shares faces with 2 Na, edges with 2 Na, 3 Fe and 4 V, and corners with 3 Fe and 6 V. Through its 4 Se, Fe shares edges with 3 Na, 2 Fe and 2 V, and corners with 3 Na, 2 Fe (Fe–Se–Fe 97°) and 1 V. Through its 6 Se, V shares edges with 4 Na, 2 Fe and 4 V, and corners with 6 Na and 1 Fe.", "The formation energy is relative to bcc Na, ferromagnetic bcc Fe, bcc V and trigonal Se.", "The magnetic order is undecided, since the lowest states are too close to rank with confidence.", "It has no gap, as the valence and conduction bands overlap, by at least 0.59 eV."]}, "run_times": {"relaxation_and_ground_state": ["The learned potential PET-OMat, first guess at the structure, which DFT may not use (12 atoms): 12 s on 4 vCPUs (AMD EPYC).", "r²SCAN single point (12 atoms, 48 k-points, spin-polarised): 7.8 min on 4 vCPUs (Intel Xeon).", "r²SCAN relaxation, 3 runs (spin-polarised): from 27 s (12 atoms, 168 k-points, 10 steps) to 84 s (24 atoms, 90 k-points, 7 steps) on 16 vCPUs (AMD EPYC), summing to 2.6 min.", "r²SCAN single point (12 atoms, 140 k-points, light settings): 23 s on 4 vCPUs (Intel Xeon).", "r²SCAN single point, 32 runs (spin-polarised): from 5 s (12 atoms, 140 k-points, light settings) to 1.9 min (24 atoms, 192 k-points) on 16 vCPUs, summing to 13 min.", "r²SCAN single point with band energies, 4 runs (12 atoms, 360 k-points, spin-polarised): from 15 s to 51 s (both of those: bands at 16 k-points) on 16 vCPUs, summing to 2.0 min.", "Together these used 5.3 vCPU-hours."]}}